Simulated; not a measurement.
{"formula": "Fe3B", "space_group": "Pnma", "property": "barrier to an atom's migration", "of": {"atom": "Fe", "mechanism": "vacancy", "path": "the easiest that leads in all three directions"}, "method": {"name": "r²SCAN in a supercell, on paths from nudged elastic bands in the learned potential PET-OMat", "program": "The DFT code, with UPET 0.3.1 and ASE 3.30 for the paths", "known_error": "For vacancies in eight pure metals in our tests, plain r²SCAN missed measured barriers by 0.12 eV on average."}, "notes": ["The barrier is the least energy, above the lowest form of one isolated vacancy, at which the hops that were found join into one network in three directions. The energy to make the vacancy, its binding to other defects, and zero-point motion are left out.", "The supercell has 64 atoms and repeats every 8.7 Å, with the crystal's lattice held. The vacancy is neutral, since the crystal is a metal.", "The potential's own figures and the size corrections come from structures that the learned potential PET-OMat relaxed and DFT didn't. The potential was trained on PBE.", "Each energy has its own size correction, for the strain between the defect and its periodic copies, which the potential finds in a cell of 320 atoms.", "For such a defect a potential can be much farther from DFT than for a simple ion in a salt. PET-OMat takes no spins as input, and learned mostly from parallel ones.", "An element's sites are numbered in the order in which the structure lists them.", "The search follows a limited number of forms and hops, and can miss a lower path.", "Fixed settings of the search for hops, unless a run says otherwise: BFGS relaxes the defect's forms to 0.015 eV/Å or for 150 steps, whichever comes first. Each hop is first relaxed halfway along, in up to 5 of the roomiest ways past the atoms in between. Only hops that may bear on a barrier, and a few more, get a band, by one of those ways. Another way gets one only if its middle lies below that band's top, so a lower way can be missed. A band starts with 5 to 9 images between its ends, and has springs of 1 eV/Å² and the improved tangent. FIRE moves it to 0.3 eV/Å or for 25 steps, and then, with its top image climbing and looser limits for the others, to 0.04 eV/Å or for 80 steps. A band that passes a resting place is split there. A top image that hasn't settled is then moved on its own, by BFGS. A hop is given up if its ends relax to other places, if over 0.12 eV/Å is left on its top image, or if an atom jumps over 2.2 Å between images. In a larger cell BFGS relaxes each form and saddle to 0.01 eV/Å or for 110 steps, with a saddle kept from moving along its unstable mode, or along its band if none is found. It counts as lost there if its fastest atom's distance to one of its 4 nearest neighbours changes by over 0.3 Å. Any band still running 120 minutes into the search is stopped, and so is any relaxation at 180 minutes.", "Fixed settings of the denser bands in PET-OMat: up to 12 hops that still have no saddle, and may decide the easiest path or the barrier that was asked for, get such bands from two starts, and keep the lower. Those have 7 to 35 images between their ends, whatever number the run has set, and springs of 5 eV/Å². FIRE moves them whole for up to 250 steps, and only then do their top images climb, by BFGS. They are given up 220 minutes into the search, and in this potential the search's other two limits on time are 180 minutes longer than usual.", "Fixed settings of DFT's correction of a hop: it takes up to 10 quasi-Newton steps, which start from the potential's force constants and move no atom over 0.2 Å. They end once the next is predicted to change the energy by under 0.02 eV, or 0.06 after the last that is allowed, and that change is added. A saddle whose first forces reach 0.15 eV/Å (rms) is also tested by a step off it, if any step is left.", "The remaining notes are on the crystal's structure and ground state.", "r²SCAN puts the magnetic metals Cr, Fe and Co too low in energy beside many of their compounds, so one that has been made can seem unstable, most of all where that element is among its competing phases.", "r²SCAN can give a metal moments that are too large, or that the real one lacks, and can choose the wrong order."], "values": {"barrier_in_all_three_directions_eV": 1.24, "hops_calculated_in_DFT": [{"between": "Fe2 and Fe2", "length_Å": 2.42, "saddle_above_the_lowest_form_eV": 0.92}, {"between": "Fe2 and Fe1", "length_Å": 2.54, "saddle_above_the_lowest_form_eV": 1.24}, {"between": "Fe2 and Fe2", "length_Å": 2.61, "direction": "along b", "saddle_above_the_lowest_form_eV": 1.3}, {"between": "Fe2 and Fe1", "length_Å": 2.54, "saddle_above_the_lowest_form_eV": 1.48}], "neighbours_of_the_moving_atom": {"at_the_limiting_saddle": "2 B at 2.08 to 2.40 Å and 4 Fe at 2.28 to 2.56 Å", "nearest_other_atom_there": "B at 2.56 Å", "nearest_B_there_had_they_not_moved": "1.89 to 2.49 Å", "nearest_B_when_it_is_on_its_lattice_site": "3 at 2.16 to 2.40 Å"}, "size_correction_in_the_barrier_eV": 0.0, "by_the_learned_potential_alone": {"barrier_in_all_three_directions_eV": 1.1, "energies_along_the_limiting_hop_without_size_correction_eV": [0.0, 0.28, 0.83, 1.1, 0.95, 0.55, 0.32], "limiting_hop_bows_by_Å": 0.0}}, "structure": {"cell": {"a": 5.491, "b": 6.702, "c": 4.322}, "sites": [["Fe", "4c", 0.0196, 0.25, 0.1088], ["Fe", "8d", 0.1761, 0.0552, 0.6459], ["B", "4c", 0.386, 0.25, 0.9209]], "relaxed_in": "r²SCAN", "starting_structure": "a calculated one from the Materials Project"}, "ground_state": {"method": "r²SCAN", "program": "dft", "energy_above_hull_meV_per_atom": 21, "magnetic_order": "ferromagnetic"}, "notes_on_the_results": {"notes": ["As the potential relaxes it, without DFT, the vacancy is lowest at Fe2. It is 0.33 eV higher at Fe1.", "The path also needs 1 other kind of hop, with a lower saddle, which this calculation left to the potential.", "The supercell's net moment is 112.0 μB with the vacancy at rest, and 112.0 at the saddle, where the moving Fe has 2.8. Each was started from one pattern of spins, and other states of the spins or orbitals, which weren't searched, could shift the barrier.", "On the potential's vacancy and saddle, r²SCAN found forces of 0.13 eV/Å (rms). Relaxing them in r²SCAN moved atoms by up to 0.09 Å. That took 1 step for the vacancy and 1 step for the saddle.", "Of 11 candidate hops, the potential has a finished band for 7. With no correction for the cell's size, it has the limiting hop's top at 1.10 eV. The lowest hops that this calculation left to the potential are one from Fe2 to Fe2, of 2.42 Å, with its top at 0.81 eV; one from Fe2 to Fe1, of 2.54 Å, at 1.36 eV; one from Fe2 to Fe1, of 2.65 Å, at 1.39 eV. Those with no finished band include one from Fe2 to Fe2, of 2.89 Å in the ac plane, whose roughly relaxed middle lies at 2.16 eV.", "The easiest path, which crosses the crystal along c, takes 0.81 eV, by a calculation that rests partly on structures which only the potential relaxed.", "In the supercell the potential has 0.81 eV for the saddle that limits its own easiest path, and on the same structures, with no atom moved, a second potential, MACE-MPA-0, has 0.89 eV."]}, "run_times": {"this_property": ["The learned potential PET-OMat, relaxations and nudged elastic bands for a vacancy's hops, then single points of the smaller cell in MACE-MPA-0 (63 atoms, at least 7 paths, minima and saddles relaxed again with 319 atoms): 1.8 min on 16 vCPUs (Intel Xeon).", "The learned potential PET-OMat, finite-difference Hessian to precondition DFT's steps, 5 runs (63 atoms): 31 to 52 s each on 4 vCPUs, summing to 3.3 min.", "r²SCAN single point, 14 runs (63 atoms, 105 k-points, spin-polarised): 2.6 to 10 min each on 16 vCPUs, summing to 95 min.", "Together these used 26 vCPU-hours."]}}